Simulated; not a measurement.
{"subject": "Diffusion of one Ru adatom on one layer of pseudomorphic Ti on Ta(110)", "series": ["Adatoms on one layer of pseudomorphic Ti on Ta(110), in which the adatom changes", "Ru adatoms on Ta(110), with a pseudomorphic cap beneath them, in which the cap changes"], "substrate": "The cell has Ta₄₈Ti₁₆ and one adatom, in 11.37 × 11.37 Å at 109°, and is 22.4 Å high. It was cut from the bcc crystal (a = 3.281 Å in PBEsol), with close-packed rows along x, and its lowest 32 atoms are held. The added element's arrangement is a chosen model, begun on the sites that continue the metal's own stacking, and wasn't compared with others, such as mixed, clustered or misfitted ones. In PBEsol the slab's moments of over 0.3 μB are all parallel. The clean slab was relaxed in each semilocal method, also from one random shake, which found nothing lower by over 0.02 eV. No other reconstruction was tried, whatever the real face does.", "method": {"PBEsol": "Plane-wave PAW in the DFT code, with a cutoff of 420 eV (the middle of a smooth one), 3 × 3 k-points centred on Γ, Gaussian smearing of 0.15 eV extrapolated to zero, and a dipole correction. Spin is collinear, with a free moment. Each site and saddle is converged to 0.03 eV/Å on DFT's own forces, and each saddle's DFT curvature along its path is negative or nearly zero, unless a doubt says otherwise. Forces had an SCF tolerance of 1e-6 eV an atom, which is looser than the default. Each energy had the default, and the program's search for lower electronic states. In a magnetic slab that search keeps the order of the slab's moments.", "r²SCAN+rVV10": "Converged in the same way at its own lattice constant (+0.4%), with a cutoff of 450 eV. Its points began at PBEsol's, and it had no search of its own for other sites or paths.", "RPBE": "Converged in the same way at its own lattice constant (+1.8%), with a cutoff of 420 eV. Its points began at PBEsol's, and it had no search of its own for other sites or paths.", "search": "The learned potential PET-MAD-S v1.6.0 and then PET-OMAD-S v1.0.0, corrected to this case's 14 PBEsol points, proposed the structures. From 6 unlike places it found 1 site and traced 2 paths between sites, and 1 exchange with one surface atom, of which DFT followed the lowest if it came within about 0.6 eV of the hops. Every energy here is DFT's, but which sites a saddle joins, and the stability of each point in other directions, rest on that corrected potential. An exchange that DFT didn't follow can still end far below the adatom's lowest site.", "left_out": "The energies have no zero-point or thermal part, and no spin–orbit coupling. The cell is neutral, and the surface has no defects but those named."}, "known_errors": ["No measurement on a strained, capped, alloyed or partly covered metal was compared. Against 87 measured barriers on flat faces, mostly of metals, r²SCAN+rVV10's median error is 26% (0.08 eV), more often too high than too low, which misses our mark of 20%. Between cases that share an adatom or a substrate and differ by over 0.1 eV, it has the right order in 169 of 186 pairs, with a mean error of 47% of the mean difference. The measurements have errors too, and those of different laboratories sometimes differ severalfold. On the 67 that all three have, the median errors are 25% in r²SCAN+rVV10, 26% in PBEsol and 19% in RPBE.", "Against 26 measured adsorption energies of metal atoms, nearly all on metals, r²SCAN+rVV10's median error is 26% (0.53 eV; always guessing the measured median gives 15%), and it binds too strongly in 21. That misses our mark of 10%.", "A harder search from other starts, begun on another potential, was made for 24 random cases of this sort. It changed none of 31 barriers by over 0.03 eV, and 2 more had a value in only one of the searches. Rearranged structures are only met by chance, and it met one over 0.1 eV below the usual search's lowest in 1 of those cases. In one its lowest site was 1.6 eV (20%) higher.", "In 15 random cases on flat metals, two more layers with a finer k-mesh and more vacuum changed barriers by a mean of 0.01 eV (2% of their mean size) and at most 0.03 eV, and adsorption energies by a mean of 0.04 eV (1% or less of their mean size) and at most 0.14 eV. In 1 case the larger cell gave no barrier. In one more the two cells' lowest sites were unlike structures, 2.8 eV apart.", "In 11 random cases on flat metals, a wider cell changed barriers by a mean of 0.01 eV (3% of their mean size) and at most 0.07 eV, and adsorption energies by a mean of 0.04 eV (1% of their mean size) and at most 0.11 eV. In one more the two cells' lowest sites were unlike structures, 1.1 eV apart."], "meanings": "An adsorption energy is from the clean slab and the free atom, and is negative where the atom binds. A barrier for hopping is the highest saddle on the lowest route that was found from the adatom's lowest site to a copy of it, less that site's energy. A structure counts as rearranged, and not as a site, if an atom of the slab has left its place, or if the adatom lies over 2 Å below where it would touch the slab from above (by covalent radii).", "doubts": ["Some of these results are doubtful; see the notes after them."], "energies_eV": {"barrier for hopping, in the easiest direction": {"PBEsol": 0.331, "r²SCAN+rVV10": 0.523, "RPBE": 0.309}, "adsorption energy": {"PBEsol": -7.669, "r²SCAN+rVV10": -6.543, "RPBE": -6.106}}, "agreement_between_methods": ["The barrier for hopping spans 0.214 eV among these 3 methods, or 55% of their mean size.", "The adsorption energy spans 1.563 eV among these 3 methods, or 23% of their mean size.", "They agree on the sign of each energy that more than one of them gives."], "rates_per_second": {"about": "At 25, 100, 250 and 400 °C, for crossing one copy of that saddle from the site that its barrier counts from, by transition-state theory with no tunnelling or recrossing. Every method takes PBEsol's prefactors, which treat the adatom alone, on a held slab, as a quantum harmonic oscillator. The prefactors haven't been checked against measurements, and an error of 0.1 eV in a barrier changes a rate 49-fold at 25 °C and 5.6-fold at 400 °C.", "hopping, in the easiest direction": {"prefactor": "1.4e12, 1.4e12, 1.4e12, 1.4e12 (from vibrations of 1.5, 3.4 and 6.1 THz at the site, and 3.5 and 6.3 THz across the saddle)", "PBEsol": "3.6e6, 4.9e7, 9.3e8, 4.8e9", "r²SCAN+rVV10": "2.1e3, 1.2e5, 1.3e7, 1.7e8", "RPBE": "8.6e6, 9.6e7, 1.5e9, 7.0e9", "fastest_over_slowest": "4.1e3, 7.8e2, 1.2e2, 40"}}, "routes_in_PBEsol": {"barrier for hopping, in the easiest direction": "Routes of this height span the whole plane. On the corrected potential one of them has 1 move, of 2.8 Å, and advances by (2.8, 0.0) Å."}, "sites_and_saddles_in_PBEsol": {"lowest site": {"place": "a long bridge (the lattice's own site)", "nearest_neighbours_A": "2 Ti at 2.29, 1 Ti at 2.65, 1 Ti at 2.66", "height_over_the_clean_slab's_outermost_atom_A": 1.55, "most_displaced_atom_of_the_slab": "Ti, by 0.18 Å", "adatom's_Bader_charge_e": -1.24, "adatom's_Hirshfeld_moment_muB_along_the_top_layer's": 0.0, "change_in_the_work_function_eV": 0.06, "atoms_around_the_adatom_A": "Ru 0.00 0.00 0.00; Ti 0.93 1.30 -1.64; Ti -0.92 -1.31 -1.64; Ti -1.85 1.31 -1.38; Ti 1.86 -1.31 -1.38; Ta 0.00 0.00 -3.83"}, "saddle of the hop": {"energy_over_the_lowest_site_eV": 0.331, "place": "a short bridge", "nearest_neighbours_A": "2 Ti at 2.24", "height_over_the_clean_slab's_outermost_atom_A": 1.65, "most_displaced_atom_of_the_slab": "Ti, by 0.36 Å", "adatom's_Bader_charge_e": -1.18, "adatom's_Hirshfeld_moment_muB_along_the_top_layer's": 0.0, "change_in_the_work_function_eV": 0.11, "adatom's_rough_share_of_the_motion_along_the_path": 0.84, "atoms_around_the_adatom_A": "Ru 0.00 0.00 0.00; Ti -1.48 0.17 -1.67; Ti 1.49 -0.17 -1.67; Ti -0.39 -2.35 -1.51; Ti 0.40 2.35 -1.51; Ti -2.43 2.85 -1.62; Ti 2.44 -2.85 -1.62; Ta -0.46 1.36 -3.88; Ta 0.48 -1.36 -3.88"}}, "clean_surface": {"work_function_eV": {"PBEsol": 4.09, "r²SCAN+rVV10": 3.98, "RPBE": 3.82}, "top_layer's_d_band_centre_from_the_Fermi_level_eV": {"PBEsol": {"Ti": 1.25}}, "largest_Hirshfeld_moment_of_an_atom_muB": {"PBEsol": 0.93, "r²SCAN+rVV10": 1.57, "RPBE": 1.26}}, "free_atom": {"moment_muB": {"PBEsol": 4.0, "r²SCAN+rVV10": 4.0, "RPBE": 4.0}}, "notes_on_the_results": {"doubts": ["For the saddle of the hop, the program warned in PBEsol that it couldn't confirm the electronic state as the lowest."]}, "run_times": ["r²SCAN+rVV10 relaxation of a bulk metal in the DFT code (1 atoms): 12 s on 8 vCPUs (AMD EPYC).", "r²SCAN+rVV10 relaxation of a clean slab (64 atoms): 2,351 s on 16 vCPUs (AMD EPYC).", "PBEsol relaxation of a bulk metal in the DFT code (1 atoms): 8 s on 8 vCPUs (AMD EPYC).", "PBEsol relaxation of a clean slab, 2 runs (64 atoms): 83 to 678 s each on 16 vCPUs (AMD EPYC).", "search for sites and paths on the learned potential PET-MAD-S v1.6.0 (65 atoms): 146 s on 8 vCPUs (Intel Xeon).", "PBEsol single points that steer the search in the DFT code, 6 runs (65 atoms): 290 to 2,647 s each on 16 vCPUs (AMD EPYC, Intel Xeon).", "search for sites and paths on the learned potential PET-OMAD-S v1.0.0, corrected to the DFT points so far, 4 runs (65 atoms): 75 to 221 s each on 8 vCPUs (AMD EPYC, Intel Xeon).", "PBEsol points that settle a minimum, and its search for lower states, in the DFT code (65 atoms): 1,382 s on 16 vCPUs (Intel Xeon).", "PBEsol points that settle a saddle, and its search for lower states, in the DFT code (65 atoms): 2,227 s on 16 vCPUs (Intel Xeon).", "PBEsol single point of a clean slab, with the search for lower states, in the DFT code (64 atoms): 711 s on 16 vCPUs (AMD EPYC).", "PBEsol states of a free atom in the DFT code (1 atoms): 14 s on 8 vCPUs (AMD EPYC).", "PBEsol single points for the adatom's vibrations in the DFT code, 2 runs (65 atoms): 828 to 1,037 s each on 16 vCPUs (Intel Xeon).", "r²SCAN+rVV10 single point of a clean slab, with the search for lower states, in the DFT code (64 atoms): 1,164 s on 16 vCPUs (Intel Xeon).", "r²SCAN+rVV10 states of a free atom in the DFT code (1 atoms): 40 s on 8 vCPUs (AMD EPYC).", "r²SCAN+rVV10 points that settle a minimum, and its search for lower states, in the DFT code (65 atoms): 100 s on one H100.", "r²SCAN+rVV10 points that settle a saddle, and its search for lower states, in the DFT code (65 atoms): 3,412 s on 16 vCPUs (Intel Xeon).", "RPBE relaxation of a bulk metal in the DFT code (1 atoms): 9 s on 8 vCPUs (AMD EPYC).", "RPBE relaxation of a clean slab, 2 runs (64 atoms): 87 to 438 s each on 16 vCPUs (AMD EPYC).", "RPBE single point of a clean slab, with the search for lower states, in the DFT code (64 atoms): 516 s on 16 vCPUs (Intel Xeon).", "RPBE states of a free atom in the DFT code (1 atoms): 16 s on 8 vCPUs (AMD EPYC).", "RPBE points that settle a minimum, and its search for lower states, in the DFT code (65 atoms): 5,161 s on 16 vCPUs (Intel Xeon).", "RPBE points that settle a saddle, and its search for lower states, in the DFT code (65 atoms): 1,181 s on 16 vCPUs (AMD EPYC)."]}